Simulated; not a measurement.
{"material": "Fm-3m ScAs(100) on Pm-3m TbZn(100)", "family": "joints between two conductors", "design": {"substrate": "TbZn", "film": "ScAs", "fit": 1}, "method": "One abrupt interface between two stoichiometric slabs in vacuum, at 0 K, with the film strained to the substrate. Indices are on the axes of each space group's standard setting. Each crystal was relaxed beforehand in r²SCAN+rVV10 in VASP. The learned potential PET-MAD ranked its faces and endings, and with D3 chose the arrangement, and but for magnetic metals and some other magnets set the film's thinning and inner displacements and each slab's far face, which DFT holds as they are. r²SCAN+rVV10 in our DFT code (PAW, 480 eV, dipole correction) relaxed up to 6 Å on each side of the interface, and the same atoms of each slab alone, for up to three pairs of endings. The values are those of the pair with the highest work of separation less the cost of its two cuts, which is the potential's less what the bare slabs gain in DFT.", "check_against_measurements": {"summary": "The works were compared with published values for 30 pairs. The 6 pairs of solid elements, whose values rest on estimated surface energies, were 0.27 J/m² off (root mean square), but the 24 of a metal on a carbide, nitride or boride, mostly measured as liquid drops and then raised by 28% (the median by which the solid metals' calculated surface energies exceed their liquids' measured surface tensions), were 1.3 J/m² too high on average, and their differences hardly beat predicting none (1.15 against 1.26 J/m²). The work functions of 41 faces, nearly all of elements, were 0.31 eV off, and 0.11 eV too low on average. Works between other compounds, and the distance, are unchecked. About a fifth of the library was added after this comparison: most of its magnets, ordered alloys and semimetals, every crystal of over 24 atoms, and those with Pr, Nd or a noble gas.", "properties": {"work of separation": {"bar": "missed, with an error in a change of 1.18 J/m², against a bar of 0.45 and 1.44 for predicting no change", "least_change_taken_as_resolved": "1.45 J/m²"}, "contact potential": {"bar": "missed, with an error in a change of 0.41 eV, against a bar of 0.30 and 0.82 for predicting no change", "least_change_taken_as_resolved": "0.45 eV"}}}, "known_limit": "Where our DFT code holds a lanthanide's 4f shell in the core, it uses pslibrary's PAW files with an added f projector. That projector was set by agreement with VASP, so a repeat in VASP isn't wholly independent.", "warnings": ["The 4f electrons of Tb are held in the core, as for a trivalent atom, by pslibrary's PAW files with an added f projector that was set by agreement with VASP.", "Nothing tests how far the two crystals would react in time, or whether this interface could be grown. Other faces, endings or oxygen contents can give very different values."], "caution": "Some of these results are doubtful; see the notes after them.", "substrate": {"formula": "TbZn", "space_group": "Pm-3m", "lattice_lengths_A": [3.546, 3.546, 3.546], "face": "(100)", "cells_in_the_ending": 1, "outer_planes_before_relaxing": "Tb, Zn at 1.8 Å", "on_the_relaxed_bare_face": "each element's outermost atom lies at a depth of 0.0 Å for Tb and 1.6 Å for Zn", "bare_work_function_eV": 3.13}, "film": {"formula": "ScAs", "space_group": "Fm-3m", "lattice_lengths_A": [5.47, 5.47, 5.47], "face": "(100)", "cells_in_the_ending": 1, "outer_planes_before_relaxing": "ScAs, ScAs at 2.7 Å", "on_the_relaxed_bare_face": "each element's outermost atom lies at a depth of 0.0 Å for As and 0.2 Å for Sc", "note": "The lattice lengths are the unstrained crystal's, and the bare levels the strained film's.", "bare_work_function_eV": 4.32}, "fit": "4 cells of ScAs(100) on 5 of TbZn(100), with [01-1] along [012], in 62.9 Å² and 80 atoms; the film is strained by +2.5% and +2.5% in the plane and −0.9% along its normal", "values": {"work_of_separation_J_per_m2": 1.94, "shortest_distance_across_A": 2.79, "contact_potential_eV": 1.19}, "standard_errors": {}, "definitions": {"work_of_separation_J_per_m2": "The energy to part the interface into two relaxed slabs, with the film still strained.", "shortest_distance_across_A": "The shortest distance between an atom of the substrate and one of the film.", "contact_potential_eV": "The film's work function less the substrate's, on the bare faces that join."}, "search": ["the learned potential PET-MAD, with D3's dispersion, relaxed 32 placings of 2 pairs of endings, and has a work of separation of 1.99 J/m² for this one", "TbZn ends, before relaxing and in one cell of its face, in Tb, Zn at 1.8 Å", "ScAs ends, before relaxing and in one cell of its face, in ScAs, ScAs at 2.7 Å", "the potential has no spin, and was given Y in place of Tb"], "other_endings": ["in the same DFT with TbZn ending in Zn, Tb at 1.8 Å, which ranks 0.44 J/m² behind: contact potential −0.01 eV and work of separation 1.52 J/m², with a bare work function of 4.33 eV for TbZn and As–Zn nearest across (its joined cell's furthest atom, of Zn, moved 0.79 Å)"], "bonding": "shortest distance across 2.79 Å (As–Tb, the film's atom first); contacts within 1.17 times their covalent radii and 0.7 Å of both atoms' shortest: As–Tb 14.3 per nm² at 2.79–3.20 Å, Sc–Tb 6.4 per nm² at 3.32 Å", "structure": {"cell_A": [[3.546, 7.092, 0.0], [-7.092, 3.546, 0.0], [0.0, 0.0, 40.32]], "symbols": "Zn Tb Zn Tb Zn Tb Zn Tb Zn Tb Zn Tb Zn Tb Zn Tb Zn Tb Zn Tb Zn Tb Zn Tb Zn Tb Zn Tb Zn Tb Zn Tb Zn Tb Zn Tb Zn Tb Zn Tb Sc As Sc As Sc As Sc As Sc As Sc As Sc As Sc As Sc As Sc As Sc As Sc As Sc As Sc As Sc As Sc As Sc As Sc As Sc As Sc As", "substrate_atoms": 40, "positions_from_the_learned_potential_A": [[-1.77, 5.32, 7.26], [-3.55, 3.54, 8.87], [-1.77, 5.32, 10.66], [-3.55, 3.55, 12.43], [-1.77, 5.32, 14.2], [-3.57, 3.56, 15.99], [-1.89, 5.37, 17.79], [-3.67, 3.24, 19.5], [-1.77, 8.86, 7.26], [-3.55, 7.09, 8.87], [-1.77, 8.87, 10.66], [-3.55, 7.09, 12.43], [-1.77, 8.87, 14.2], [-3.54, 7.09, 15.9], [-1.82, 8.77, 17.78], [-3.54, 7.11, 19.5], [-5.32, 5.32, 7.26], [-3.55, 10.63, 8.87], [-5.32, 5.32, 10.66], [0.0, 0.0, 12.43], [-5.32, 5.32, 14.2], [-7.07, 3.54, 16.0], [-5.26, 5.43, 17.79], [0.13, 0.3, 19.5], [1.77, 5.32, 7.26], [-0.0, 3.54, 8.87], [1.78, 5.32, 10.66], [-0.0, 3.55, 12.43], [1.77, 5.32, 14.2], [0.01, 3.56, 16.0], [1.88, 5.27, 17.78], [-0.3, 3.67, 19.5], [-1.77, 1.77, 7.26], [-0.0, 7.09, 8.87], [-1.77, 1.77, 10.66], [-0.0, 7.09, 12.43], [-1.77, 1.77, 14.2], [-0.01, 7.07, 16.0], [-1.78, 1.77, 17.62], [0.31, 6.96, 19.5], [-0.87, 7.98, 32.89], [-1.76, 1.77, 33.06], [-1.75, 1.77, 30.3], [-0.87, 7.97, 30.27], [-0.87, 7.97, 27.58], [-1.75, 1.77, 27.58], [-1.76, 1.77, 24.91], [-0.84, 7.99, 24.89], [-0.97, 8.05, 22.31], [-1.76, 1.77, 21.54], [-2.65, 4.43, 32.89], [0.02, 5.32, 33.06], [0.02, 5.32, 30.3], [-2.64, 4.43, 30.27], [-2.64, 4.43, 27.58], [0.02, 5.31, 27.58], [0.02, 5.31, 24.86], [-2.63, 4.4, 24.89], [-2.57, 4.52, 22.31], [0.02, 5.31, 22.01], [2.67, 6.21, 32.89], [-5.3, 3.54, 33.06], [-5.3, 3.54, 30.3], [2.68, 6.2, 30.27], [2.68, 6.2, 27.58], [-5.3, 3.54, 27.58], [-5.3, 3.54, 24.86], [2.66, 6.23, 24.89], [2.6, 6.11, 22.31], [-5.31, 3.55, 22.01], [0.9, 2.66, 32.89], [-3.53, 7.09, 33.06], [-3.53, 7.09, 30.3], [0.9, 2.66, 30.27], [0.91, 2.65, 27.58], [-3.53, 7.09, 27.58], [-3.53, 7.09, 24.94], [0.88, 2.64, 24.89], [0.99, 2.59, 22.31], [-3.53, 7.09, 22.26]], "relaxed_positions_A": [[-1.77, 5.32, 7.26], [-3.55, 3.54, 8.87], [-1.77, 5.32, 10.66], [-3.55, 3.55, 12.43], [-1.77, 5.32, 14.2], [-3.56, 3.56, 15.94], [-1.87, 5.37, 17.73], [-3.68, 3.26, 19.45], [-1.77, 8.86, 7.26], [-3.55, 7.09, 8.87], [-1.77, 8.87, 10.66], [-3.55, 7.09, 12.43], [-1.77, 8.87, 14.2], [-3.54, 7.09, 15.84], [-1.82, 8.77, 17.72], [-3.54, 7.1, 19.46], [-5.32, 5.32, 7.26], [-3.55, 10.63, 8.87], [-5.32, 5.32, 10.66], [0.0, 0.0, 12.43], [-5.32, 5.32, 14.2], [-7.07, 3.53, 15.94], [-5.26, 5.42, 17.72], [0.14, 0.29, 19.44], [1.77, 5.32, 7.26], [-0.0, 3.54, 8.87], [1.78, 5.32, 10.66], [0.0, 3.55, 12.43], [1.77, 5.32, 14.2], [0.02, 3.56, 15.94], [1.87, 5.26, 17.72], [-0.28, 3.68, 19.44], [-1.77, 1.77, 7.26], [-0.0, 7.09, 8.87], [-1.77, 1.77, 10.66], [0.0, 7.09, 12.43], [-1.77, 1.77, 14.2], [-0.01, 7.07, 15.94], [-1.77, 1.77, 17.59], [0.29, 6.95, 19.45], [-0.88, 7.98, 32.92], [-1.77, 1.77, 33.1], [-1.76, 1.77, 30.34], [-0.88, 7.98, 30.31], [-0.88, 7.98, 27.62], [-1.76, 1.77, 27.62], [-1.76, 1.77, 24.96], [-0.86, 7.99, 24.91], [-0.96, 8.03, 22.32], [-1.77, 1.77, 21.54], [-2.66, 4.44, 32.92], [0.01, 5.32, 33.1], [0.01, 5.32, 30.34], [-2.65, 4.43, 30.31], [-2.65, 4.43, 27.62], [0.01, 5.32, 27.62], [0.01, 5.32, 24.9], [-2.64, 4.41, 24.91], [-2.6, 4.52, 22.32], [0.01, 5.32, 22.01], [2.66, 6.21, 32.92], [-5.31, 3.55, 33.1], [-5.31, 3.55, 30.34], [2.67, 6.21, 30.31], [2.67, 6.2, 27.62], [-5.31, 3.54, 27.62], [-5.31, 3.54, 24.9], [2.66, 6.22, 24.91], [2.61, 6.12, 22.32], [-5.31, 3.54, 22.01], [0.89, 2.66, 32.92], [-3.54, 7.09, 33.1], [-3.54, 7.09, 30.34], [0.89, 2.66, 30.31], [0.9, 2.66, 27.62], [-3.54, 7.09, 27.62], [-3.54, 7.09, 24.96], [0.88, 2.65, 24.91], [0.98, 2.6, 22.32], [-3.54, 7.09, 22.25]], "largest_force_eV_per_A": 0.022}, "notes_on_the_results": {"warnings": ["ScAs has few states at its Fermi level, which its faces, strain or doping can therefore move, and it's calculated without spin–orbit coupling."]}, "run_times": ["structure search with the learned potential PET-MAD and D3 (80 atoms): 121 s on 16 vCPUs (AMD EPYC).", "r²SCAN+rVV10 relaxation of a slab in our DFT code, 5 runs (40 to 80 atoms): 39 to 147 s each on 16 vCPUs (Intel Xeon).", "r²SCAN+rVV10 single point of a slab in our DFT code (80 atoms): 187 s on 60 vCPUs (AMD EPYC).", "r²SCAN+rVV10 single point of a slab in our DFT code, 2 runs (40 atoms): 211 to 419 s each on 16 vCPUs (Intel Xeon).", "r²SCAN+rVV10 single point of a slab in our DFT code (80 atoms): 1,706 s on 60 vCPUs (Intel Xeon).", "r²SCAN+rVV10 single point of a slab in our DFT code (40 atoms): 865 s on 16 vCPUs (Intel Xeon)."]}